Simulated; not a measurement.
{"material": "amorphous SiO₂/largely crystalline HfO₂ with an oxide layer of 50% C and 50% Ca", "family": "dipole layers between amorphous silica and largely crystalline hafnia", "design": {"dopant": "C", "codopant": "Ca", "share": 50}, "added_cations_1e14_per_cm2": {"C": 3.63, "Ca": 3.63}, "method": "Learned potentials made this structure. NEP89 quenched the two films, and PET-MAD relaxed them, and then, with every mass set to 25 u, melted the middle of the stack at 5000 K, held it at 3200 K for 4.5 ps, cooled it to 1400 K in 9 ps and then to 100 K, and relaxed it. r²SCAN at 500 eV (PAW, Γ point, dipole correction) then relaxed it for up to 12 steps, towards 0.12 eV/Å. Atoms tagged 0 stayed where the potentials put them, and those tagged 2 moved as one body. The undoped stacks' and crystalline oxides' values were calculated beforehand in the DFT code, with the same PAW files. A threshold shift is the vacuum step of a blank, which is the same stack with a layer of HfO₂, less this stack's. In trials with C alone, no chain of bonds joined the silica to the hafnia in 12 of 16 cells. The shift of such a cell is that of two separate faces with the oxide between them, and not of a bonded gate stack. About half of the carbon was free CO₂.", "check_against_measurements": "This method missed its check: for six elements, differences between mean shifts were 0.32 V off, where 0.25 was allowed and predicting no change gives 0.44. That supports a large change's direction, and not its size. The other quantities are unchecked. No measured shift was compared for C. No measured shift was compared for Ca.", "limits": "There is no silicon channel, gate metal or fixed charge, and the layer was put at the interface by hand. The potentials have no explicit long-range electrostatics. PET-MAD's energies favour large dipoles more than r²SCAN's do, so it probably exaggerates differences between layers. The slab's free faces can set its gap. The melt's height is fixed by an assumed volume for each oxide, which the added thickness mostly repeats.", "note": "This is one small glass. Its step scatters from glass to glass by 0.6 to 1.2 V, depending on the layer, so only the mean of many is a prediction. A state's shares are as the DFT code divides it among the atoms, and another division would give other shares.", "zero_of_the_shifts": "The blank only adds HfO₂ to HfO₂, which should shift nothing, yet its vacuum step lies 0.26 ± 0.05 V from that of the stack with no layer, for an unknown cause. So the zero of these shifts is unsure by about that much, and those from the blank were mostly more negative than the measured ones.", "threshold_shift_of_all_cells_V": {"mean": -0.777, "standard_error": 0.092, "cells": 124, "mean_from_the_stack_with_no_layer": -0.517}, "r2SCAN": {"vacuum_step_hafnia_less_silica_eV": -0.672, "slab_gap_eV": 4.336, "highest_filled_state_shares": {"Si": 0.0, "O": 0.94, "Hf": 0.02, "C": 0.02, "Ca": 0.01}, "lowest_empty_state_shares": {"Si": 0.0, "O": 0.39, "Hf": 0.6, "C": 0.0, "Ca": 0.0}, "threshold_shift_V": -0.854, "largest_force_left_eV_per_angstrom": 0.156, "dopants": {"C": {"effective_coordination_number": 2.69, "oxygen_bond_angstrom": 1.253, "share_of_its_oxygens_on_Si": 0.0, "share_of_its_oxygens_on_Hf": 0.55}, "Ca": {"effective_coordination_number": 5.3, "oxygen_bond_angstrom": 2.374, "share_of_its_oxygens_on_Si": 0.05, "share_of_its_oxygens_on_Hf": 0.8}}, "Si_O_Si_bridges": 48, "oxygens_on_one_Si": 0, "O_O_bonds": 0}, "structure_from_the_learned_potentials": {"cell_angstrom": [10.5, 10.5, 30.0], "elements": "Si Si O O Si O Si O Si Si O O O O O O Si O O Si O O Si O O O O O Si O O O O Si O O Si Si O O Si O Si Si O O Si Si O O O O O O Si O O O O O O O Si O O Si O Si Si O O Si O O O Hf Hf O Hf Hf O Hf Hf O O O O O O Hf O O O O O O O O O Hf Hf O O O Hf Hf O O O Hf O O O O Hf O Hf O O Hf Hf O Hf Hf Hf Hf O O O O O Hf O Hf O O O O O Hf O O O Hf O C C C O O Ca O O O C O Ca Ca O O Ca O O O", "tags": "10101111000111100010000110110000000110011110001110101001110001100001000111221222111212212211122122212112111212222121112212112121112222112121112211111111111111111111", "positions_angstrom": [[0.816, 4.035, 12.107], [3.743, 7.962, 6.418], [9.541, 7.861, 12.962], [6.683, 7.696, 8.313], [9.254, 6.431, 12.201], [1.21, 7.806, 9.758], [6.232, 9.603, 12.296], [2.719, 5.631, 9.479], [7.82, 4.75, 7.471], [2.595, 2.684, 7.747], [5.491, 1.182, 6.584], [2.528, 0.797, 12.821], [5.01, 5.458, 12.776], [5.189, 0.166, 13.013], [6.018, 9.812, 10.684], [7.615, 5.301, 8.989], [2.109, 6.927, 8.727], [10.08, 1.79, 8.584], [6.081, 6.75, 10.701], [6.416, 6.373, 9.197], [4.412, 10.348, 8.546], [3.906, 3.559, 8.066], [4.159, 0.345, 7.01], [9.675, 9.282, 10.777], [5.92, 8.057, 12.883], [9.396, 4.462, 7.307], [4.312, 2.79, 12.874], [4.26, 1.187, 10.813], [6.806, 7.455, 6.701], [1.114, 6.364, 7.595], [6.284, 1.548, 9.081], [2.072, 2.208, 9.183], [2.573, 7.153, 5.566], [4.028, 4.717, 9.187], [5.128, 5.672, 8.534], [0.409, 3.618, 10.571], [10.087, 8.024, 9.835], [6.64, 1.864, 7.515], [7.368, 5.939, 6.445], [2.39, 4.524, 12.288], [0.937, 1.096, 12.523], [7.446, 2.958, 13.522], [9.367, 9.393, 12.376], [9.496, 8.738, 6.773], [3.752, 9.564, 6.118], [1.523, 3.654, 7.074], [4.056, 1.228, 12.42], [0.592, 2.18, 9.796], [4.454, 4.126, 10.626], [0.493, 5.216, 5.378], [7.694, 6.033, 12.617], [6.892, 3.44, 7.238], [0.556, 0.818, 15.644], [9.544, 8.254, 8.334], [1.056, 6.641, 6.003], [9.411, 6.74, 10.602], [0.652, 1.045, 10.928], [0.627, 2.65, 12.986], [3.296, 7.754, 7.982], [2.926, 1.389, 6.857], [8.011, 1.134, 7.118], [10.395, 10.454, 13.061], [4.009, 4.246, 12.181], [10.473, 7.84, 5.821], [5.292, 7.533, 6.085], [9.605, 1.288, 7.09], [10.063, 10.273, 6.708], [5.272, 0.464, 9.775], [0.107, 3.94, 6.37], [7.954, 8.522, 6.231], [10.096, 2.412, 5.981], [6.165, 6.528, 12.279], [0.4, 0.862, 18.788], [2.304, 7.822, 18.098], [1.931, 4.047, 22.805], [8.65, 0.546, 24.187], [4.44, 0.509, 20.5], [4.649, 7.552, 22.612], [3.404, 0.548, 24.197], [6.064, 2.298, 23.086], [7.891, 1.004, 17.7], [1.422, 7.61, 20.033], [3.359, 9.53, 17.84], [9.901, 4.051, 22.601], [0.658, 2.329, 20.968], [9.9, 0.549, 22.605], [4.7, 2.302, 24.563], [7.898, 8.554, 16.757], [4.649, 0.552, 22.609], [0.817, 5.798, 23.087], [3.194, 0.737, 18.836], [5.784, 9.378, 21.081], [8.456, 9.793, 19.807], [9.898, 7.55, 22.602], [1.93, 7.55, 22.807], [5.206, 9.103, 17.366], [9.948, 2.301, 24.561], [7.508, 9.299, 24.611], [7.507, 5.794, 24.616], [7.05, 2.183, 19.124], [6.064, 9.298, 23.089], [5.81, 2.285, 20.966], [10.325, 7.479, 18.982], [2.257, 2.299, 24.622], [6.816, 5.559, 18.88], [9.909, 0.517, 20.408], [8.675, 2.302, 20.245], [2.258, 9.299, 24.621], [0.65, 9.301, 20.956], [3.402, 7.549, 24.198], [7.179, 0.548, 22.795], [4.65, 4.056, 22.611], [1.929, 0.549, 22.808], [0.326, 3.672, 18.731], [0.817, 2.298, 23.09], [5.824, 0.586, 19.069], [4.438, 3.889, 20.498], [3.243, 6.557, 15.844], [9.949, 9.295, 24.561], [8.653, 7.545, 24.188], [7.175, 9.641, 18.197], [7.506, 2.296, 24.61], [1.859, 2.314, 19.131], [4.946, 7.639, 20.488], [0.816, 9.298, 23.09], [3.178, 5.851, 17.948], [7.18, 4.049, 22.796], [5.72, 5.695, 20.865], [5.792, 3.801, 18.998], [7.923, 5.837, 16.966], [7.176, 7.546, 22.803], [3.402, 4.048, 24.198], [9.948, 5.796, 24.558], [8.652, 4.046, 24.186], [0.687, 5.807, 20.951], [3.277, 2.269, 20.744], [4.699, 5.799, 24.573], [3.117, 4.031, 18.861], [2.256, 5.799, 24.618], [9.976, 4.127, 20.419], [3.287, 6.419, 19.977], [6.689, 7.601, 19.319], [4.701, 9.301, 24.567], [6.062, 5.796, 23.094], [7.81, 9.869, 12.63], [7.799, 2.742, 12.441], [8.365, 4.592, 16.838], [1.929, 6.51, 15.827], [10.285, 5.221, 12.576], [2.518, 0.015, 16.3], [9.911, 7.366, 16.795], [1.84, 2.081, 16.928], [5.129, 6.096, 17.726], [8.423, 5.356, 20.055], [1.622, 0.978, 16.274], [1.168, 7.233, 15.174], [8.736, 7.644, 20.59], [9.848, 2.176, 17.044], [8.146, 2.522, 11.354], [7.944, 3.818, 17.815], [5.994, 7.455, 16.096], [9.123, 4.218, 15.953], [1.441, 5.658, 16.727], [3.517, 9.067, 20.005]]}, "structure_after_r2SCAN": {"cell_angstrom": [10.5, 10.5, 30.0], "elements": "Si Si O O Si O Si O Si Si O O O O O O Si O O Si O O Si O O O O O Si O O O O Si O O Si Si O O Si O Si Si O O Si Si O O O O O O Si O O O O O O O Si O O Si O Si Si O O Si O O O Hf Hf O Hf Hf O Hf Hf O O O O O O Hf O O O O O O O O O Hf Hf O O O Hf Hf O O O Hf O O O O Hf O Hf O O Hf Hf O Hf Hf Hf Hf O O O O O Hf O Hf O O O O O Hf O O O Hf O C C C O O Ca O O O C O Ca Ca O O Ca O O O", "tags": "10101111000111100010000110110000000110011110001110101001110001100001000111221222111212212211122122212112111212222121112212112121112222112121112211111111111111111111", "positions_angstrom": [[0.824, 4.085, 12.053], [3.743, 7.962, 6.418], [9.52, 7.898, 12.981], [6.683, 7.696, 8.313], [9.25, 6.469, 12.188], [1.206, 7.806, 9.754], [6.25, 9.635, 12.243], [2.718, 5.63, 9.472], [7.82, 4.75, 7.471], [2.595, 2.684, 7.747], [5.491, 1.182, 6.584], [2.549, 0.858, 12.713], [5.026, 5.458, 12.745], [5.219, 0.184, 12.975], [6.031, 9.804, 10.641], [7.615, 5.301, 8.989], [2.109, 6.927, 8.727], [10.08, 1.79, 8.584], [6.099, 6.763, 10.699], [6.416, 6.373, 9.197], [4.412, 10.348, 8.546], [3.906, 3.559, 8.066], [4.159, 0.345, 7.01], [9.704, 9.315, 10.78], [6.003, 8.087, 12.856], [9.396, 4.462, 7.307], [4.363, 2.807, 12.868], [4.296, 1.218, 10.794], [6.806, 7.455, 6.701], [1.114, 6.364, 7.595], [6.284, 1.548, 9.081], [2.072, 2.208, 9.183], [2.573, 7.153, 5.566], [4.028, 4.717, 9.187], [5.128, 5.672, 8.534], [0.405, 3.656, 10.522], [10.089, 8.052, 9.836], [6.64, 1.864, 7.515], [7.368, 5.939, 6.445], [2.412, 4.522, 12.241], [0.938, 1.162, 12.631], [7.33, 3.213, 14.351], [9.377, 9.438, 12.372], [9.496, 8.738, 6.773], [3.752, 9.564, 6.118], [1.523, 3.654, 7.074], [4.081, 1.253, 12.398], [0.592, 2.182, 9.815], [4.471, 4.12, 10.61], [0.493, 5.216, 5.378], [7.704, 6.044, 12.63], [6.892, 3.44, 7.238], [1.189, 1.263, 14.955], [9.544, 8.254, 8.334], [1.056, 6.641, 6.003], [9.353, 6.805, 10.595], [0.61, 1.116, 11.006], [0.58, 2.75, 12.971], [3.296, 7.754, 7.982], [2.926, 1.389, 6.857], [8.011, 1.134, 7.118], [10.386, 10.475, 13.095], [4.027, 4.248, 12.164], [10.473, 7.84, 5.821], [5.292, 7.533, 6.085], [9.605, 1.288, 7.09], [10.063, 10.273, 6.708], [5.276, 0.47, 9.765], [0.107, 3.94, 6.37], [7.954, 8.522, 6.231], [10.096, 2.412, 5.981], [6.172, 6.531, 12.273], [1.109, 1.544, 17.986], [3.034, 8.506, 17.302], [2.639, 4.745, 21.996], [9.359, 1.244, 23.378], [5.153, 1.22, 19.695], [5.358, 8.25, 21.802], [4.112, 1.246, 23.387], [6.773, 2.996, 22.277], [8.612, 1.708, 16.922], [2.131, 8.294, 19.232], [4.094, 10.2, 17.049], [10.61, 4.748, 21.792], [1.385, 3.022, 20.151], [10.609, 1.247, 21.795], [5.408, 3.0, 23.754], [8.639, 9.278, 15.984], [5.358, 1.25, 21.8], [1.526, 6.496, 22.277], [3.895, 1.421, 18.024], [6.495, 10.077, 20.265], [9.172, 10.486, 19.023], [10.607, 8.248, 21.792], [2.638, 8.248, 21.997], [5.932, 9.792, 16.579], [10.656, 2.999, 23.752], [8.216, 9.997, 23.801], [8.216, 6.492, 23.806], [7.76, 2.888, 18.342], [6.773, 9.996, 22.279], [6.516, 2.985, 20.162], [11.058, 8.181, 18.159], [2.966, 2.997, 23.813], [7.532, 6.244, 18.108], [10.622, 1.207, 19.61], [9.391, 2.994, 19.454], [2.967, 9.997, 23.812], [1.362, 9.992, 20.144], [4.111, 8.247, 23.389], [7.888, 1.246, 21.986], [5.358, 4.754, 21.802], [2.638, 1.247, 21.999], [1.027, 4.347, 17.913], [1.525, 2.996, 22.281], [6.53, 1.298, 18.264], [5.123, 4.611, 19.684], [3.993, 7.288, 15.046], [10.657, 9.993, 23.752], [9.362, 8.243, 23.378], [7.893, 10.353, 17.413], [8.215, 2.994, 23.8], [2.568, 3.0, 18.331], [5.668, 8.338, 19.679], [1.524, 9.996, 22.28], [3.898, 6.544, 17.13], [7.888, 4.746, 21.987], [6.439, 6.393, 20.058], [6.492, 4.496, 18.209], [8.659, 6.546, 16.196], [7.885, 8.244, 21.994], [4.111, 4.746, 23.388], [10.657, 6.494, 23.749], [9.361, 4.744, 23.376], [1.4, 6.494, 20.137], [3.989, 2.978, 19.93], [5.408, 6.497, 23.764], [3.814, 4.715, 18.023], [2.965, 6.497, 23.808], [10.69, 4.813, 19.611], [4.012, 7.081, 19.177], [7.418, 8.293, 18.517], [5.41, 9.999, 23.758], [6.771, 6.494, 22.285], [7.817, 9.908, 12.605], [7.535, 2.973, 13.234], [9.086, 5.3, 16.074], [2.685, 7.246, 15.002], [10.337, 5.31, 12.485], [3.265, 0.684, 15.475], [10.644, 8.113, 15.946], [2.458, 2.702, 16.059], [5.846, 6.772, 16.944], [9.147, 6.049, 19.267], [2.299, 1.559, 15.494], [1.943, 7.99, 14.341], [9.463, 8.336, 19.782], [10.529, 2.844, 16.252], [7.74, 2.729, 12.116], [8.652, 4.525, 17.037], [6.781, 8.121, 15.347], [9.844, 4.918, 15.189], [2.172, 6.38, 15.872], [4.244, 9.761, 19.186]]}, "run_times": ["melt and quench of 2 cells with the learned potential PET-MAD, 64 runs (164 atoms): 2,156 to 4,932 s each on 4 vCPUs (AMD EPYC, Intel Xeon).", "r²SCAN relaxation, 125 runs (164 atoms): 141 to 1,114 s each on 16 vCPUs (AMD EPYC, Intel Xeon).", "HSE06 single point, 4 runs (164 atoms): 451 to 696 s each on 16 vCPUs (AMD EPYC)."]}